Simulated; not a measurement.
{"formula": "In3AsSe3", "space_group": "Cm", "property": "quasiparticle band gap", "method": {"name": "G₀W₀ from r²SCAN, without phonons or spin–orbit coupling, but for the values that name the coupling", "program": "dft", "known_error": "In our tests on 16 semiconductors with heavy atoms, none an oxide, G₀W₀ from r²SCAN missed the measured band gap by 0.2 eV on average without spin–orbit coupling, and by 0.13 with it."}, "notes": ["For the gap with spin–orbit coupling, each band edge is moved as the coupling moves it in r²SCAN.", "The DFT code gives the quasiparticle levels, and our own scripts extrapolate them in plane waves and k-points and interpolate them onto a denser mesh of k-points.", "Coordinates of k are in the reciprocal axes of the conventional cell."], "caution": "Some of these results are doubtful; see the notes after them.", "values": {"band_gap_eV": 1.12, "gap_type": "direct, or nearly so", "valence_top_at": "Γ", "conduction_bottom_at": "Γ", "least_direct_gap_eV": 1.12, "numerical_error_eV": 0.06, "quasiparticle_weight_at_valence_top": 0.74, "quasiparticle_weight_at_conduction_bottom": 0.79, "gap_between_the_same_states_in_r²SCAN_eV": 0.5, "gap_between_the_same_states_with_bare_exchange_eV": 5.9, "band_gap_with_spin_orbit_eV": 1.11, "least_direct_gap_with_spin_orbit_eV": 1.11}, "structure": {"cell": {"a": 13.842, "b": 4.151, "c": 7.222, "beta": 100.05}, "sites": [["In", "2a", 0, 0, 0], ["In", "2a", 0.2285, 0, 0.7639], ["In", "2a", 0.488, 0, 0.4961], ["As", "2a", 0.4215, 0, 0.8107], ["Se", "2a", 0.1847, 0, 0.0887], ["Se", "2a", 0.6791, 0, 0.5337], ["Se", "2a", 0.9121, 0, 0.2988]], "relaxed_in": "r²SCAN+rVV10", "starting_structure": "a calculated one from the Materials Project"}, "ground_state": {"method": "r²SCAN+rVV10", "program": "dft", "energy_above_hull_meV_per_atom": 18, "band_gap_eV": 0.44, "magnetic_order": "none"}, "notes_on_the_results": {"notes": ["G₀W₀ starts from r²SCAN without rVV10, whose gap on this structure is 0.48 eV.", "Other k-points, in another valley or along a flat band, lie so near an edge in energy that whether the gap is direct is too close to tell. Taken at face value, the valence band is about as high at a point near k = (0.67, 0, −0.17) as at Γ.", "In r²SCAN+rVV10 the valence-band top is at a point near k = (0.7, 0, −0.14), where G₀W₀'s band is too near its own top to tell which is higher.", "On 288 k-points, with the screening and the empty bands cut off at 100 eV, G₀W₀'s gap is an unconverged 1.08 eV. Extrapolating the mesh, from 72 and 288 points, changes that by +0.02 eV. Extrapolating the basis, by runs with harder PAW files and cutoffs of up to 260 eV on a coarser mesh, and by a remainder that is fitted to higher cutoffs in small cells, changes it by +0.02 eV. The numerical error is about ±0.06 eV, mostly from the basis.", "Spin–orbit coupling changes r²SCAN's gap by under 0.02 eV."]}, "run_times": {"this_property": ["G₀W₀@r²SCAN quasiparticle energies with their ground state, 3 runs (7 atoms): from 18 s (30 k-points, 515 bands, 100 eV screening cutoff) to 45 s (72 k-points, 515 bands, 100 eV screening cutoff) on 16 vCPUs (AMD EPYC), summing to 84 s.", "G₀W₀@r²SCAN quasiparticle energies with their ground state, 3 runs (7 atoms, 4 k-points): from 8 s (515 bands, 100 eV screening cutoff) to 21 s (1,046 bands, 165 eV screening cutoff) on 4 vCPUs (AMD EPYC), summing to 42 s.", "G₀W₀@r²SCAN quasiparticle energies with their ground state (7 atoms, 288 k-points, 515 bands, 100 eV screening cutoff): 5.6 min on 60 vCPUs (AMD EPYC).", "r²SCAN+rVV10 single point with band energies (7 atoms, 120 k-points, bands at 28 k-points): 24 s on 16 vCPUs (Intel Xeon).", "r²SCAN+rVV10 single point with band energies, 2 runs (7 atoms, 120 k-points): 19 s (bands at 73 k-points) and 25 s (bands at 2 k-points) on 4 vCPUs (Intel Xeon).", "r²SCAN single point, 2 runs (7 atoms): 6 s (48 k-points) and 22 s (200 k-points) on 4 vCPUs (Intel Xeon).", "r²SCAN single point with band energies, 3 runs (7 atoms, 120 k-points): from 8 s (bands at 2 k-points) to 27 s (bands at 194 k-points) on 4 vCPUs, summing to 53 s.", "r²SCAN+SOC single point with band energies (7 atoms, 80 k-points, with a search for the band edges over many further k-points): 27 s on 16 vCPUs (Intel Xeon).", "Together these used 6.4 vCPU-hours."]}}